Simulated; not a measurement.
{"material": "amorphous Hf₀.₇Al₀.₃O₁.₃₅N₀.₃₄ on Si", "family": "amorphous insulators on silicon, germanium and other cubic channels", "design": {"channel": "Si", "host": "Hf", "guest": "Al", "share": 0.3, "nitrogen": 0.2}, "what": "one cell of amorphous Hf₀.₇Al₀.₃O₁.₃₅N₀.₃₄", "formula": "Al12Hf28N14O53", "method": "Quenched from the melt with the learned potential PET-MAD, which also gave the vibrations, and relaxed with its cell in r²SCAN (our DFT code). The gap with vibrations is from one snapshot, so its difference from the gap at rest is noisy. A gap is at Γ. It passes over one filled level for every 20 anions, and up to as many empty ones that are spread over fewer than ten atoms. The optical permittivity is from r²SCAN in VASP.", "check_against_measurements": {"summary": "This method failed its check, against internal photoemission from one group on 12 channels and photoemission from seven groups on silicon. Between channels, a change in the insulator's conduction edge over the channel's valence edge was 0.68 eV off (root mean square), where 0.5 was allowed and predicting no change gives 0.70. A change of insulator was 0.69 eV off for electrons, against 0.64, and 0.87 for holes, against 0.92. Without silica, both were about twice as far off as predicting no change. Against internal photoemission, the conduction edges of insulators other than silica lay 0.5 eV too low on silicon, on average, and 0.5 eV too high on germanium. Barriers for holes were 0.7 eV too high on average, and Al₂O₃'s and HfO₂'s on silicon 0.9 to 2.3 eV too high. Nine of the alloy channels weren't compared, SiGe among them. The channel's gap, which the barrier for electrons subtracts, is unchecked, as are the density, the permittivity and the bonds.", "properties": {}}, "caveats": ["By our own rule, a cell is partly crystallised if its cations' strongest Bragg peak is over half a perfect crystal's. Glassy ones have 0.15 to 0.4 of it, and some lie between.", "The hybrid's gaps of these glasses can miss those of real films by about 2 eV either way. Silica's is 9.9 eV against a measured 8.9 (Afanas'ev and Stesmans, 2000)."], "quench_ps": 13.8, "partly_crystallised": false, "density_g_cm3": 8.001, "optical_permittivity_zz": 4.472, "gap_ev": {"r2scan": 3.586, "hse06": 4.442, "dielectric_dependent_pbe0": 4.977, "dielectric_dependent_pbe0_with_vibrations": 4.926}, "cations": {"Al": {"anions_around": 4.5, "median_bond_angstrom": 1.825}, "Hf": {"anions_around": 6.321, "median_bond_angstrom": 2.136}}, "largest_force_left_ev_angstrom": 0.028, "structure_from_learned_potential": {"lattice_angstrom": [[10.983, 0.0, 0.0], [0.0, 10.983, 0.0], [0.0, 0.0, 10.983]], "sites_fractional": [["O", 0.1853, 0.5799, 0.6778], ["Hf", 0.119, 0.2976, 0.2471], ["O", 0.3332, 0.3421, 0.5852], ["O", 0.2215, 0.2267, 0.3854], ["Al", 0.9906, 0.4019, 0.0014], ["Al", 0.0722, 0.1012, 0.0657], ["Al", 0.2515, 0.4971, 0.0917], ["Hf", 0.3404, 0.3811, 0.4004], ["Hf", 0.621, 0.6873, 0.7252], ["Hf", 0.0089, 0.2836, 0.7535], ["N", 0.5561, 0.2473, 0.6093], ["O", 0.6448, 0.4861, 0.237], ["O", 0.5091, 0.0055, 0.3188], ["O", 0.7533, 0.5702, 0.4575], ["O", 0.1188, 0.0977, 0.2247], ["O", 0.9142, 0.0757, 0.0174], ["O", 0.4596, 0.8929, 0.091], ["Hf", 0.6991, 0.2247, 0.9565], ["O", 0.3704, 0.0535, 0.8406], ["O", 0.3339, 0.8071, 0.4524], ["O", 0.5039, 0.462, 0.466], ["O", 0.9993, 0.635, 0.4879], ["O", 0.1108, 0.6965, 0.2483], ["Hf", 0.5851, 0.8588, 0.2281], ["O", 0.9816, 0.73, 0.9829], ["N", 0.4279, 0.0391, 0.5434], ["O", 0.0663, 0.264, 0.0691], ["O", 0.5253, 0.7107, 0.5663], ["O", 0.0829, 0.4169, 0.8598], ["N", 0.7494, 0.2507, 0.4033], ["O", 0.2802, 0.7923, 0.9385], ["O", 0.8248, 0.8934, 0.8811], ["Hf", 0.2885, 0.7096, 0.3048], ["Hf", 0.9102, 0.7352, 0.7981], ["Hf", 0.3345, 0.6621, 0.5946], ["Hf", 0.0509, 0.9436, 0.3097], ["O", 0.4429, 0.2383, 0.336], ["N", 0.0393, 0.867, 0.7486], ["O", 0.6081, 0.8902, 0.7218], ["Hf", 0.904, 0.3179, 0.4905], ["O", 0.3348, 0.1218, 0.1359], ["Hf", 0.7782, 0.4528, 0.7831], ["Hf", 0.2302, 0.9209, 0.8206], ["O", 0.93, 0.9144, 0.4674], ["N", 0.826, 0.3141, 0.661], ["O", 0.7266, 0.1207, 0.7921], ["O", 0.4756, 0.7026, 0.2706], ["Hf", 0.4527, 0.7145, 0.0214], ["Al", 0.9687, 0.9855, 0.8819], ["N", 0.653, 0.4012, 0.9147], ["Hf", 0.577, 0.1725, 0.44], ["Hf", 0.5709, 0.9094, 0.5416], ["Al", 0.2957, 0.9341, 0.5493], ["N", 0.1244, 0.9798, 0.9655], ["O", 0.2305, 0.8871, 0.2327], ["Hf", 0.595, 0.5938, 0.3833], ["Hf", 0.0412, 0.9977, 0.6121], ["O", 0.6601, 0.8044, 0.3995], ["Hf", 0.3245, 0.0851, 0.3044], ["O", 0.9344, 0.5637, 0.7323], ["O", 0.3104, 0.4371, 0.9536], ["Hf", 0.3675, 0.1779, 0.6795], ["Hf", 0.8345, 0.7867, 0.1036], ["O", 0.199, 0.2515, 0.7495], ["N", 0.8644, 0.7075, 0.2657], ["O", 0.6234, 0.0341, 0.9678], ["Hf", 0.9813, 0.5626, 0.2333], ["Al", 0.6883, 0.9708, 0.8355], ["O", 0.7422, 0.9372, 0.1684], ["O", 0.3041, 0.8241, 0.675], ["Al", 0.0435, 0.5485, 0.6131], ["O", 0.9828, 0.1001, 0.7629], ["N", 0.6516, 0.7261, 0.0896], ["O", 0.2151, 0.0376, 0.6622], ["Hf", 0.8463, 0.7266, 0.4561], ["Al", 0.8212, 0.0748, 0.1514], ["Hf", 0.4464, 0.0656, 0.006], ["Al", 0.4767, 0.3889, 0.9417], ["Al", 0.7092, 0.1896, 0.6505], ["Hf", 0.1423, 0.8001, 0.0703], ["O", 0.96, 0.1455, 0.517], ["O", 0.5107, 0.2383, 0.0013], ["N", 0.8581, 0.4805, 0.1012], ["O", 0.2905, 0.6562, 0.1132], ["Al", 0.8362, 0.0658, 0.4382], ["O", 0.1639, 0.9733, 0.4564], ["N", 0.9658, 0.3885, 0.3186], ["Hf", 0.7784, 0.3568, 0.2415], ["N", 0.7006, 0.0451, 0.5321], ["N", 0.2593, 0.4162, 0.2357], ["O", 0.8828, 0.3209, 0.8964], ["O", 0.6365, 0.5044, 0.6807], ["Al", 0.5009, 0.4096, 0.6373], ["O", 0.496, 0.53, 0.0362], ["O", 0.2895, 0.5748, 0.4349], ["O", 0.0893, 0.5049, 0.0868], ["O", 0.4297, 0.3291, 0.7909], ["Hf", 0.6828, 0.5447, 0.0483], ["O", 0.0481, 0.3882, 0.5949], ["O", 0.4085, 0.5359, 0.7011], ["Hf", 0.2573, 0.4259, 0.7754], ["O", 0.5055, 0.7168, 0.8551], ["O", 0.8997, 0.0628, 0.2913], ["O", 0.7529, 0.6307, 0.8672], ["O", 0.993, 0.8897, 0.1486], ["O", 0.7919, 0.75, 0.649], ["N", 0.7455, 0.2179, 0.1331]]}, "structure_after_r2scan": {"lattice_angstrom": [[11.085, -0.121, -0.017], [-0.121, 10.819, -0.119], [-0.017, -0.119, 11.018]], "sites_fractional": [["O", 0.1878, 0.5786, 0.6716], ["Hf", 0.1138, 0.311, 0.2367], ["O", 0.3348, 0.3469, 0.589], ["O", 0.2002, 0.2389, 0.3847], ["Al", 0.994, 0.4149, 0.0024], ["Al", 0.0711, 0.1064, 0.0598], ["Al", 0.2522, 0.4981, 0.0937], ["Hf", 0.3364, 0.3748, 0.4], ["Hf", 0.614, 0.6901, 0.7274], ["Hf", 0.0079, 0.291, 0.7581], ["N", 0.5546, 0.2464, 0.6144], ["O", 0.6286, 0.4706, 0.2226], ["O", 0.5576, 0.9956, 0.345], ["O", 0.76, 0.5531, 0.4151], ["O", 0.1137, 0.1128, 0.2155], ["O", 0.9159, 0.0768, 0.0144], ["O", 0.4705, 0.8953, 0.1051], ["Hf", 0.7005, 0.2215, 0.9611], ["O", 0.3705, 0.0603, 0.8393], ["O", 0.3462, 0.8137, 0.4448], ["O", 0.5033, 0.4595, 0.4621], ["O", 0.9911, 0.6216, 0.4814], ["O", 0.1137, 0.7069, 0.2674], ["Hf", 0.6006, 0.8577, 0.2292], ["O", 0.9919, 0.7286, 0.9767], ["N", 0.427, 0.0369, 0.5482], ["O", 0.0651, 0.2713, 0.0579], ["O", 0.5218, 0.7144, 0.5696], ["O", 0.0859, 0.4328, 0.8641], ["N", 0.7423, 0.2616, 0.4018], ["O", 0.2939, 0.8119, 0.9388], ["O", 0.8253, 0.8927, 0.8757], ["Hf", 0.2954, 0.7116, 0.3019], ["Hf", 0.9122, 0.7334, 0.8006], ["Hf", 0.3373, 0.6613, 0.5902], ["Hf", 0.0274, 0.8875, 0.3129], ["O", 0.4244, 0.2183, 0.3492], ["N", 0.0376, 0.8684, 0.7467], ["O", 0.6115, 0.8903, 0.7166], ["Hf", 0.9025, 0.3104, 0.4907], ["O", 0.3362, 0.1122, 0.1371], ["Hf", 0.7743, 0.4537, 0.7805], ["Hf", 0.2328, 0.9273, 0.8139], ["O", 0.9213, 0.9006, 0.4843], ["N", 0.8272, 0.3126, 0.6621], ["O", 0.7296, 0.1225, 0.7963], ["O", 0.4762, 0.696, 0.2603], ["Hf", 0.4547, 0.7177, 0.0278], ["Al", 0.9682, 0.9875, 0.8773], ["N", 0.6515, 0.3963, 0.913], ["Hf", 0.576, 0.1715, 0.4379], ["Hf", 0.5658, 0.9104, 0.5327], ["Al", 0.2913, 0.9349, 0.543], ["N", 0.1256, 0.9839, 0.9577], ["O", 0.2282, 0.894, 0.2271], ["Hf", 0.5918, 0.5842, 0.3652], ["Hf", 0.041, 0.9984, 0.6112], ["O", 0.6627, 0.7808, 0.399], ["Hf", 0.2789, 0.0841, 0.2972], ["O", 0.9347, 0.5622, 0.7265], ["O", 0.3082, 0.4335, 0.9575], ["Hf", 0.3706, 0.1796, 0.6789], ["Hf", 0.8435, 0.7744, 0.1029], ["O", 0.1953, 0.2579, 0.7515], ["N", 0.8883, 0.7435, 0.2817], ["O", 0.6204, 0.0319, 0.9652], ["Hf", 0.9805, 0.571, 0.2581], ["Al", 0.6895, 0.9694, 0.8343], ["O", 0.7495, 0.9314, 0.152], ["O", 0.2894, 0.8223, 0.6651], ["Al", 0.0448, 0.5458, 0.6103], ["O", 0.9841, 0.1044, 0.7632], ["N", 0.6589, 0.7196, 0.098], ["O", 0.2151, 0.041, 0.6559], ["Hf", 0.8345, 0.7175, 0.4691], ["Al", 0.8317, 0.0713, 0.1547], ["Hf", 0.4462, 0.0626, 0.0065], ["Al", 0.4748, 0.386, 0.9438], ["Al", 0.7061, 0.1868, 0.6541], ["Hf", 0.1501, 0.816, 0.0617], ["O", 0.9539, 0.1383, 0.5183], ["O", 0.5113, 0.2367, 0.0068], ["N", 0.8572, 0.5173, 0.1166], ["O", 0.2831, 0.6629, 0.1073], ["Al", 0.8362, 0.0446, 0.446], ["O", 0.1541, 0.9608, 0.4496], ["N", 0.9628, 0.3878, 0.3203], ["Hf", 0.7759, 0.3616, 0.2491], ["N", 0.701, 0.0487, 0.5383], ["N", 0.2706, 0.4171, 0.2339], ["O", 0.8832, 0.3361, 0.9006], ["O", 0.6382, 0.5052, 0.6756], ["Al", 0.5008, 0.4114, 0.6359], ["O", 0.493, 0.5334, 0.0314], ["O", 0.2899, 0.5774, 0.4301], ["O", 0.0896, 0.4993, 0.1125], ["O", 0.4284, 0.3349, 0.793], ["Hf", 0.6807, 0.5405, 0.047], ["O", 0.0468, 0.3838, 0.5952], ["O", 0.4148, 0.5457, 0.7043], ["Hf", 0.2592, 0.4302, 0.7775], ["O", 0.5155, 0.7315, 0.8669], ["O", 0.8958, 0.0381, 0.2992], ["O", 0.7543, 0.6309, 0.8704], ["O", 0.9984, 0.8968, 0.1372], ["O", 0.7868, 0.7372, 0.6497], ["N", 0.7596, 0.2192, 0.1349]]}, "run_times": ["r²SCAN and HSE06 on the channel's crystal in our DFT code (8 atoms): 26 s on 16 vCPUs (Intel Xeon).", "melt, quench and vibrations of the glass with PET-MAD, 6 runs (107 atoms): 1,385 to 3,462 s each on 4 vCPUs (AMD EPYC, Intel Xeon).", "r²SCAN relaxation of the glass in our DFT code, 6 runs (107 atoms): 176 to 462 s each on 16 vCPUs (AMD EPYC, Intel Xeon).", "levels of the glass in our DFT code, once with HSE06 and twice with dielectric-dependent PBE0, 6 runs (107 atoms): 370 to 725 s each on 16 vCPUs (AMD EPYC, Intel Xeon).", "melt and quench of the insulator on the channel with PET-MAD, 10 runs (218 atoms): 1,037 to 1,689 s each on 16 vCPUs (AMD EPYC).", "r²SCAN relaxation of the stack in our DFT code, 10 runs (218 atoms): 164 to 442 s each on 16 vCPUs (Intel Xeon)."]}